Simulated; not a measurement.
{"formula": "RuP", "space_group": "Pnma", "property": "phonon-limited electrical resistivity", "method": {"name": "An attempt at harmonic phonons and their coupling to the electrons by linear response in r²SCAN, without spin–orbit coupling", "program": "dft", "known_error": "In our tests, several metals that have been made had an imaginary phonon in PBEsol, and of the 48 that didn't, three had one in r²SCAN."}, "notes": ["The run wasn't on the structure given, but on the one to which it relaxes again in r²SCAN without moments."], "caution": "The crystal's structure or ground state is in some doubt; see the notes after the results.", "values": {"resistivity_300K_microohm_cm": null}, "structure": {"cell": {"a": 5.527, "b": 3.187, "c": 6.121}, "sites": [["Ru", "4c", 0.0109, 0.25, 0.2068], ["P", "4c", 0.3101, 0.25, 0.9338]], "relaxed_in": "r²SCAN", "starting_structure": "a calculated one from the Materials Project"}, "ground_state": {"method": "r²SCAN", "program": "dft", "energy_above_hull_meV_per_atom": 0, "magnetic_order": "antiferromagnetic"}, "notes_on_the_results": {"notes": ["No value is given. The ground state has moments, which a run in PBEsol didn't keep, and this calculation is of the crystal without them.", "In r²SCAN it has an imaginary harmonic phonon, of 8.5i meV at q = (0, 0.5, 0.5) in the reciprocal axes of the cell that is given. The crystal may distort, or be held by its atoms' own motion, or the functional may be wrong. Over the two modes of that frequency, Ru has 91% of the atoms' mean square displacement. That displacement is 70% along b, 19% along c and 11% along a. Of the mean square motion between Ru and its nearest neighbours (P), 21% is along the bonds and the rest across them.", "The remaining notes are on the crystal's structure and ground state.", "DFT often gives a metal weak moments that the real one lacks, so this one's may not be real."]}, "run_times": {"this_property": ["r²SCAN single point, 2 runs (8 atoms): 3 s (90 k-points) and 14 s (792 k-points) on 4 vCPUs.", "r²SCAN relaxation (8 atoms, 360 k-points, 8 steps): 23 s on 4 vCPUs (Intel Xeon 6975P-C).", "r²SCAN DFPT electron–phonon coupling with its ground state, Boltzmann resistivity and Eliashberg equations, stopped early after an imaginary phonon (8 atoms, 324 k-points, 12-point q-mesh): 2.0 min on 60 vCPUs (Intel Xeon).", "Together these used 2.0 vCPU-hours."]}}